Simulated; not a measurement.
{"formula": "Al4B6O15", "space_group": "R3", "property": "surface energy and band edges", "of": {"face": "(1 1 -2 0)", "terminations": ["O, with Al at 0.31 Å beneath it as cut", "O, with B at 0.53 Å beneath it as cut"]}, "method": {"name": "r²SCAN on a slab, with HSE06 for the band edges that are marked so", "program": "dft", "known_error": "In our tests on ten faces, ionisation energies were on average 0.4 eV off in HSE06 and 0.8 in r²SCAN, and up to 1.1 and 1.7 too low (MgO), and seven faces' affinities 0.3 and 0.4 eV off on average, and up to 0.9 and 1.2; the surface energy is untested."}, "notes": ["The band edges are the crystal's own, and leave out the face's states in the gap, which either side may hold.", "The cut parts a slightly buckled plane of atoms, and a face that ends in the whole plane can have very different values.", "The cut breaks 14.0 Al–O (1.84 to 1.90 Å) bonds per nm², for the two new faces together.", "The slab's two sides differ, so its energy and stress are their means, and any pair of numbers is in the order of the terminations.", "The slab is bare and stoichiometric. A learned potential (PET-OMat) chose its cut and starting positions, from which r²SCAN relaxed it, with its middle held. A reconstruction may have been missed.", "The remaining notes are on the crystal's structure and ground state.", "The gap in r²SCAN is typically 20 to 30% too narrow, by our tests."], "caution": "Some of these results are doubtful; see the notes after them.", "values": {"mean_surface_energy_J_per_m2": 1.46, "ionisation_energy_eV": [8.22, 8.46], "electron_affinity_eV": [1.64, 1.87], "ionisation_energy_hse06_eV": [9.09, 9.33], "electron_affinity_hse06_eV": [1.33, 1.57], "filled_surface_states_above_valence_top_eV": 1.27, "empty_surface_states_below_conduction_bottom_eV": 0.87, "mean_tensile_surface_stress_averaged_over_directions_N_per_m": 1.4, "outer_atoms_move_out_from_slab_middle_A": [{"O": 0.1}, {"O": 0.07}]}, "structure": {"cell": {"a": 11.44, "c": 6.48}, "sites": [["Al", "3a", 0, 0, 0], ["Al", "9b", 0.0243, 0.7675, 0.0578], ["B", "9b", 0.185, 0.0422, 0.3136], ["B", "9b", 0.1968, 0.1356, 0.6579], ["O", "9b", 0.0578, 0.155, 0.1805], ["O", "9b", 0.0702, 0.6844, 0.2594], ["O", "9b", 0.1549, 0.1176, 0.8594], ["O", "9b", 0.1622, 0.0274, 0.5254], ["O", "9b", 0.1748, 0.7979, 0.8999]], "relaxed_in": "r²SCAN", "starting_structure": "a calculated one from the Materials Project", "slab": {"atoms": 75, "thickness_A": 17.2, "surface_cell": {"a": 6.48, "b": 6.95, "gamma": 71.9}}}, "ground_state": {"method": "r²SCAN", "program": "dft", "energy_above_hull_meV_per_atom": 0, "magnetic_order": "none"}, "notes_on_the_results": {"notes": ["The gap is wider than any in our tests, so the band edges may be off by more than in those.", "The surface stress isn't converged with thickness: a thinner slab gives 1.6 N/m.", "Another cut of this face gives 1.47 J/m², as the mean of its two sides."]}, "run_times": {"this_property": ["The learned potential PET-OMat, first guess at the structure, which DFT may not use (25 atoms): 11 s on 4 vCPUs (Intel Xeon).", "The learned potential PET-OMat, screening and relaxations of candidate slabs, 5 runs (at most 128 atoms): from 3.1 min (1 face) to 16 min (13 faces) on 16 vCPUs (AMD EPYC), summing to 32 min.", "r²SCAN single point, 19 runs: from 16 s (50 atoms, 12 k-points, cell with vacuum) to 6.8 min (200 atoms, 25 k-points, cell with vacuum) on 16 vCPUs (AMD EPYC), summing to 29 min.", "r²SCAN single point, 7 runs: from 19 s (25 atoms, 44 k-points) to 27 s (50 atoms, 4 k-points, cell with vacuum) on 4 vCPUs (AMD EPYC), summing to 2.8 min.", "r²SCAN relaxation in a fixed cell, 6 runs (cell with vacuum): from 25 s (50 atoms, 9 k-points, 6 steps) to 2.4 min (150 atoms, 6 k-points, 14 steps) on 16 vCPUs (AMD EPYC), summing to 5.1 min.", "r²SCAN single point with band energies, 3 runs (cell with vacuum): from 43 s (75 atoms, 12 k-points, bands at 20 k-points) to 2.5 min (150 atoms, 8 k-points, bands at 17 k-points) on 16 vCPUs (AMD EPYC), summing to 4.0 min.", "r²SCAN single point with band energies, 2 runs (25 atoms, bands at 1 k-point): 9 s (3×3×3 k-mesh) and 9 s (28 k-points) on 4 vCPUs (AMD EPYC).", "HSE06 single point, 4 runs: from 12 s (25 atoms, 3×3×3 k-mesh) to 98 s (100 atoms, 4 k-points, cell with vacuum) on 16 vCPUs (AMD EPYC), summing to 2.9 min.", "Together these used 20 vCPU-hours.", "These runs were for 6 cuts of its faces together."]}}